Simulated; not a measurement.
{"series": "OH replaced by F, on a rearranged form of hydroxylated β-Ga₂O₃(010), with terminal OH and bridging OH", "what_changes": "the coverage", "about": "These values are gathered from the members' own records, and the series may have further members that aren't given here. A pair of members is compared in the methods that have both. The methods disagree on it if two put it in opposite orders, each by more than any stated margin, and it's otherwise too close to tell if one is within that margin. Signs are counted likewise. A percentage is null where the mean size is within the margin. Agreement between methods doesn't show that they're right.", "quantities": [{"quantity": "the mean energy of OH(surface) + HF(g) → F(surface) + H₂O(g), in eV", "methods_and_checks": ["r²SCAN+rVV10, on the lowest structures that a search on learned potentials and DFT's relaxations found. A mean or a change counts from the starting surface. RPBE, rev-vdW-DF2 and HSE06 are single points on the r²SCAN+rVV10 structures and lattice, and of those only rev-vdW-DF2 has dispersion. The cell keeps the untreated lattice, so a modified layer can be strained. Energies have no zero-point, thermal or spin–orbit terms, and none is a barrier. These values haven't been checked against measurements. The starting surface is a rearranged form, which a search with nothing added found below the surface as it was first made."], "members": [{"member": "0.7 per nm², or 1/2 for each (1×1) cell of the unreconstructed face", "note": "The added atoms lie on the surface, and break none of its back bonds.", "r²SCAN+rVV10": -0.47, "RPBE": -0.6, "rev-vdW-DF2": -0.43, "HSE06": -0.54}, {"member": "2.2 per nm², or 3/2 for each (1×1) cell of the unreconstructed face", "note": "The added atoms lie on the surface, and break none of its back bonds.", "r²SCAN+rVV10": -0.36, "RPBE": -0.45, "rev-vdW-DF2": -0.32, "HSE06": -0.4}, {"member": "5.1 per nm², or 7/2 for each (1×1) cell of the unreconstructed face", "note": "The added atoms lie on the surface, and break none of its back bonds. The starting surface had 1 H₂O more.", "r²SCAN+rVV10": -0.27, "RPBE": -0.38, "rev-vdW-DF2": -0.23, "HSE06": -0.32}, {"member": "7.3 per nm², or 5 for each (1×1) cell of the unreconstructed face", "note": "The added atoms lie on the surface, and break none of its back bonds. The starting surface had 1 H₂O more.", "r²SCAN+rVV10": -0.23, "RPBE": -0.33, "rev-vdW-DF2": -0.19, "HSE06": -0.27}], "agreement": {"margin": 0.03, "all methods": {"on_each_member's_sign": {"agree": 4, "disagree": 0}, "on_each_pair's_order": {"agree": 6, "disagree": 0}}, "RPBE against r²SCAN+rVV10": {"on_each_member's_sign": {"agree": 4, "disagree": 0}, "on_each_pair's_order": {"agree": 6, "disagree": 0}, "mean_difference": -0.108, "mean_absolute_difference_as_percent_of_the_mean_size": 32.3, "mean_absolute_difference_in_changes_between_members_as_percent_of_their_mean_size": 16.0}, "rev-vdW-DF2 against r²SCAN+rVV10": {"on_each_member's_sign": {"agree": 4, "disagree": 0}, "on_each_pair's_order": {"agree": 6, "disagree": 0}, "mean_difference": 0.04, "mean_absolute_difference_as_percent_of_the_mean_size": 12.0, "mean_absolute_difference_in_changes_between_members_as_percent_of_their_mean_size": 0.0}, "HSE06 against r²SCAN+rVV10": {"on_each_member's_sign": {"agree": 4, "disagree": 0}, "on_each_pair's_order": {"agree": 6, "disagree": 0}, "mean_difference": -0.05, "mean_absolute_difference_as_percent_of_the_mean_size": 15.0, "mean_absolute_difference_in_changes_between_members_as_percent_of_their_mean_size": 12.3}}}, {"quantity": "the rise of the vacuum level over the slab's inside, in eV", "methods_and_checks": ["r²SCAN+rVV10, on the lowest structures that a search on learned potentials and DFT's relaxations found. A mean or a change counts from the starting surface. RPBE, rev-vdW-DF2 and HSE06 are single points on the r²SCAN+rVV10 structures and lattice, and of those only rev-vdW-DF2 has dispersion. The cell keeps the untreated lattice, so a modified layer can be strained. Energies have no zero-point, thermal or spin–orbit terms, and none is a barrier. These values haven't been checked against measurements. The starting surface is a rearranged form, which a search with nothing added found below the surface as it was first made."], "members": [{"member": "0.7 per nm², or 1/2 for each (1×1) cell of the unreconstructed face", "r²SCAN+rVV10": 0.0, "RPBE": 0.0, "rev-vdW-DF2": 0.0, "HSE06": 0.0}, {"member": "2.2 per nm², or 3/2 for each (1×1) cell of the unreconstructed face", "r²SCAN+rVV10": 0.49, "RPBE": 0.48, "rev-vdW-DF2": 0.48, "HSE06": 0.51}, {"member": "5.1 per nm², or 7/2 for each (1×1) cell of the unreconstructed face", "r²SCAN+rVV10": 1.19, "RPBE": 1.15, "rev-vdW-DF2": 1.14, "HSE06": 1.23}, {"member": "7.3 per nm², or 5 for each (1×1) cell of the unreconstructed face", "r²SCAN+rVV10": 1.94, "RPBE": 1.89, "rev-vdW-DF2": 1.88, "HSE06": 2.01}], "agreement": {"margin": 0.03, "all methods": {"on_each_member's_sign": {"agree": 3, "disagree": 0, "too_close_to_tell": 1}, "on_each_pair's_order": {"agree": 6, "disagree": 0}}, "RPBE against r²SCAN+rVV10": {"on_each_member's_sign": {"agree": 3, "disagree": 0, "too_close_to_tell": 1}, "on_each_pair's_order": {"agree": 6, "disagree": 0}, "mean_difference": -0.025, "mean_absolute_difference_as_percent_of_the_mean_size": 2.8, "mean_absolute_difference_in_changes_between_members_as_percent_of_their_mean_size": 2.8}, "rev-vdW-DF2 against r²SCAN+rVV10": {"on_each_member's_sign": {"agree": 3, "disagree": 0, "too_close_to_tell": 1}, "on_each_pair's_order": {"agree": 6, "disagree": 0}, "mean_difference": -0.03, "mean_absolute_difference_as_percent_of_the_mean_size": 3.3, "mean_absolute_difference_in_changes_between_members_as_percent_of_their_mean_size": 3.4}, "HSE06 against r²SCAN+rVV10": {"on_each_member's_sign": {"agree": 3, "disagree": 0, "too_close_to_tell": 1}, "on_each_pair's_order": {"agree": 6, "disagree": 0}, "mean_difference": 0.0325, "mean_absolute_difference_as_percent_of_the_mean_size": 3.6, "mean_absolute_difference_in_changes_between_members_as_percent_of_their_mean_size": 3.5}}}, {"quantity": "the energy to take off GaF₃(g), in eV", "methods_and_checks": ["r²SCAN+rVV10. Each value is one local removal from the lowest structure that a search found, with ligands from within 5 Å. What stays behind was only relaxed, so a value is an upper bound, and can jump by several eV between members with the atom that was within reach and how well its hole heals. All the methods share those structures, so their agreement doesn't make such a jump a trend in etching. None has been checked against a measurement. RPBE, rev-vdW-DF2 and HSE06 are single points on the r²SCAN+rVV10 structures and lattice, and of those only rev-vdW-DF2 has dispersion. The cell keeps the untreated lattice, so a modified layer can be strained. Energies have no zero-point, thermal or spin–orbit terms, and none is a barrier."], "members": [{"member": "2.2 per nm², or 3/2 for each (1×1) cell of the unreconstructed face", "note": "Bonds cut: 4 Ga–O and 3 Ga–F. It had 2 of its 3 ligands, and took 1 from other atoms.", "r²SCAN+rVV10": 6.41, "RPBE": 3.56, "rev-vdW-DF2": 5.28, "HSE06": 5.33}, {"member": "5.1 per nm², or 7/2 for each (1×1) cell of the unreconstructed face", "note": "Bonds cut: 3 Ga–O and 3 Ga–F. It had 2 of its 3 ligands, and took 1 from other atoms.", "r²SCAN+rVV10": 6.26, "RPBE": 3.53, "rev-vdW-DF2": 5.24, "HSE06": 5.18}, {"member": "7.3 per nm², or 5 for each (1×1) cell of the unreconstructed face", "note": "Bonds cut: 3 Ga–O and 2 Ga–F. It had 1 of its 3 ligands, and took 2 from other atoms.", "r²SCAN+rVV10": 5.14, "RPBE": 2.86, "rev-vdW-DF2": 4.29, "HSE06": 4.28}], "agreement": {"margin": 0.03, "all methods": {"on_each_member's_sign": {"agree": 3, "disagree": 0}, "on_each_pair's_order": {"agree": 2, "disagree": 0, "too_close_to_tell": 1}}, "RPBE against r²SCAN+rVV10": {"on_each_member's_sign": {"agree": 3, "disagree": 0}, "on_each_pair's_order": {"agree": 2, "disagree": 0, "too_close_to_tell": 1}, "mean_difference": -2.62, "mean_absolute_difference_as_percent_of_the_mean_size": 44.1, "mean_absolute_difference_in_changes_between_members_as_percent_of_their_mean_size": 44.9}, "rev-vdW-DF2 against r²SCAN+rVV10": {"on_each_member's_sign": {"agree": 3, "disagree": 0}, "on_each_pair's_order": {"agree": 3, "disagree": 0}, "mean_difference": -1.0, "mean_absolute_difference_as_percent_of_the_mean_size": 16.8, "mean_absolute_difference_in_changes_between_members_as_percent_of_their_mean_size": 22.0}, "HSE06 against r²SCAN+rVV10": {"on_each_member's_sign": {"agree": 3, "disagree": 0}, "on_each_pair's_order": {"agree": 3, "disagree": 0}, "mean_difference": -1.01, "mean_absolute_difference_as_percent_of_the_mean_size": 17.0, "mean_absolute_difference_in_changes_between_members_as_percent_of_their_mean_size": 17.3}}}]}